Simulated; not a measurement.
{"formula": "NdB3O6", "space_group": "C2/c", "property": "band gap", "method": {"name": "HSE06, without phonons or spin–orbit coupling", "program": "our DFT code"}, "notes": ["HSE06's band edges were sought on its k-mesh, at points where the ground state's bands lie at or near their edges, and where its own levels pointed to a narrower gap. So a place that symmetry doesn't fix is usually taken from those bands, and is only rough.", "Real 4f levels can lie within the gap, and absorb light below it.", "Coordinates of k are in the reciprocal axes of the conventional cell.", "The remaining notes are on the crystal's structure and ground state.", "A real form can lie above another if it is made at high pressure or temperature. DFT can also misrank two forms, as r²SCAN puts rutile above anatase, and hcp Co above bcc.", "Nd is calculated as trivalent, with its 4f electrons held in the core, so their moment and levels are left out. Its PAW file is pslibrary's, regenerated with an added f projector that was set by agreement with VASP."], "caution": "The crystal's structure or ground state is in some doubt; see the notes after the results.", "values": {"band_gap_eV": 7.38, "gap_type": "indirect", "valence_top_at": "near k = (0, 0.76, 0)", "conduction_bottom_at": "near k = (0, 0.4, 0)", "least_direct_gap_eV": 7.45, "least_direct_gap_at": "near k = (0, 0.5, 0)"}, "structure": {"cell": {"a": 9.8, "b": 8.102, "c": 6.37, "beta": 126.56}, "sites": [["Nd", "4e", 0, 0.1984, 0.25], ["B", "4e", 0, 0.7791, 0.25], ["B", "8f", 0.2254, 0.433, 0.0839], ["O", "8f", 0.1022, 0.3123, 0.9926], ["O", "8f", 0.1056, 0.1118, 0.712], ["O", "8f", 0.2006, 0.4121, 0.5009]], "relaxed_in": "r²SCAN", "starting_structure": "a measured one from the Crystallography Open Database"}, "ground_state": {"method": "r²SCAN", "program": "our DFT code", "energy_above_hull_meV_per_atom": 11, "band_gap_eV": 6.23, "magnetic_order_without_4f_moments": "none"}, "notes_on_the_results": {"notes": ["At their nearest, the two edges' k-points lie 0.28 Å⁻¹ apart.", "The remaining notes are on the crystal's structure and ground state.", "The crystal lies 11 meV per atom above another structure of this formula, one from the Materials Project in space group Pnma."], "on_the_method": {"known_error": "In our tests on 19 crystals other than halides to which it gave over 6 eV, HSE06 missed the measured gap, mostly an edge of absorption, by 0.65 eV on average, and was usually too narrow."}}, "run_times": {"this_property": ["Our DFT code, HSE06 single point with band energies (20 atoms, 3×3×3 k-mesh, bands at 9 k-points): 83 s on 16 vCPUs (AMD EPYC)."]}}